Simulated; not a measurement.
{"formula": "Cd2(C4O4)(OH)2", "space_group": "Pbca", "property": "Bader charges", "method": {"name": "r²SCAN+rVV10, with Bader's analysis of the density", "program": "our DFT code", "known_error": "In our tests on over 100 crystals, our DFT code's and VASP's mean charges of an element differed by 0.01 e in the median, and by about 0.3 e at most, in perchlorates, where our DFT code's match a calculation with all the electrons."}, "notes": ["A Bader charge is not an oxidation state: in a salt it's usually smaller, and in an alloy it also counts how the atoms share the space.", "Our own script averages the atoms' charges, and gives any maximum of the density on a bond between two like atoms of a non-metal or metalloid to those atoms.", "The remaining notes are on the crystal's structure and ground state.", "The gap of an oxide of Zn, Cd, In or tetravalent Sn in r²SCAN+rVV10 is often half the real one."], "structure": {"cell": {"a": 5.797, "b": 15.785, "c": 6.858}, "sites": [["Cd", "8c", 0.0314, 0.1913, 0.1005], ["H", "8c", 0.2037, 0.6795, 0.7291], ["C", "8c", 0.0853, 0.0492, 0.4326], ["C", "8c", 0.1325, 0.541, 0.9603], ["O", "8c", 0.152, 0.7317, 0.6674], ["O", "8c", 0.1891, 0.1092, 0.3503], ["O", "8c", 0.2084, 0.0898, 0.9087]], "relaxed_in": "r²SCAN+rVV10", "starting_structure": "a measured one from the Crystallography Open Database"}, "values": {"mean_charges_e": {"Cd": 1.4, "H": 0.6, "C": 0.89, "O": -1.26}, "mean_basin_volumes_Å3": {"Cd": 14.7, "H": 2.1, "C": 7.7, "O": 15.4}}, "ground_state": {"method": "r²SCAN+rVV10", "program": "our DFT code", "energy_above_hull_meV_per_atom": 245, "magnetic_order": "none"}, "run_times": {"this_property": ["Our DFT code, r²SCAN+rVV10 single point with Bader charges (56 atoms, 72 k-points): 38 s on 16 vCPUs (AMD EPYC)."]}}